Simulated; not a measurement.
{"formula": "Mo6Fe11C5", "space_group": "C2/m", "property": "magnetic ground state among collinear orders", "method": {"name": "r²SCAN", "program": "dft", "known_error": "On metals of V to Ni other than oxides and halides in our tests, it told rightly whether a magnet has a net moment or is an antiferromagnet in 82 of 96, made strong magnets' net moments 14% too large on average, and gave moments to 13 of 22 that have no magnetic order. Its competing phases and elements may have used any of our builds. Put on one zero, their energies agreed within 0.13 meV per atom in nine of ten, but about one magnetic run in fifty ended in another state."}, "notes": ["The moments are spins alone, and a site's is that within a sphere whose radius is about 0.4 of its atom's shortest bond.", "A label such as Fe1 counts that element's sites, in the structure's order.", "Moments that are too large can reverse the polarisation's sign, as they do in iron.", "r²SCAN puts the magnetic metals Cr, Fe and Co too low in energy beside many of their compounds, so one that has been made can seem unstable, most of all where that element is among its competing phases.", "In our tests r²SCAN made most magnetic metals' net moments too large, a few by over half. A weak moment can be several times too large, and even a large one may not be real."], "caution": "Some of these results are doubtful; see the notes after them.", "structure": {"cell": {"a": 10.959, "b": 7.647, "c": 6.72, "beta": 119.11}, "sites": [["Mo", "4i", 0.1116, 0, 0.7142], ["Mo", "8j", 0.1179, 0.3017, 0.9605], ["Fe", "2a", 0, 0, 0], ["Fe", "4h", 0, 0.3338, 0.5], ["Fe", "4i", 0.2655, 0, 0.2183], ["Fe", "4i", 0.3592, 0, 0.6794], ["Fe", "8j", 0.14, 0.1691, 0.3701], ["C", "2b", 0, 0.5, 0], ["C", "8j", 0.2053, 0.2413, 0.7137]], "relaxed_in": "r²SCAN", "starting_structure": "a calculated one from the Materials Project"}, "values": {"magnetic_order": "ferromagnetic", "kind_of_order_is_decided_in_this_method": true, "net_moment_μB_per_formula_unit": 28.28, "magnetisation_T": 1.34, "site_moments_μB": {"Fe1": 2.93, "Fe2": 2.65, "Fe3": 2.4, "Fe4": 2.62, "Fe5": 2.6, "C2": -0.06}, "spin_polarisation_at_fermi_level_percent": -12, "list_of_orders": [{"order": "parallel spins", "energy_meV_per_magnetic_atom": 0}, {"order": "spins opposed in none of the Fe3–Fe5 pairs at 2.44 Å, none of the Fe5–Fe5 pairs at 2.51 Å and half of the Fe1–Fe3 pairs at 2.54 Å", "energy_meV_per_magnetic_atom": 30}, {"order": "spins opposed in none of the Fe3–Fe5 pairs at 2.44 Å, all of the Fe5–Fe5 pairs at 2.51 Å and none of the Fe1–Fe3 pairs at 2.54 Å", "energy_meV_per_magnetic_atom": 30}, {"order": "spins opposed in all of the Fe3–Fe5 pairs at 2.44 Å, none of the Fe5–Fe5 pairs at 2.51 Å and all of the Fe1–Fe3 pairs at 2.54 Å", "energy_meV_per_magnetic_atom": 72}]}, "ground_state": {"method": "r²SCAN", "program": "dft", "energy_above_hull_meV_per_atom": 139}, "notes_on_the_results": {"notes": ["By their coarse meshes of k-points, the list's energies can be several meV off.", "The polarisation is averaged over about 0.1 eV, and is negative since it favours the minority spin.", "This is the lowest state found from 43 collinear starts. The list's distances and energies, per Fe, are from rougher runs with fewer k-points, on the structure relaxed from parallel spins. With the two compared states relaxed and with the full k-points, the best other state (spins opposed in none of the Fe3–Fe5 pairs at 2.44 Å, all of Fe5–Fe5 at 2.51 Å and none of Fe1–Fe3 at 2.54 Å) lies 12.6 meV per Fe higher. The list leaves out further states, from +37 up.", "The best other state, which lay at +30 meV per Fe in the rougher runs, has relaxed into a structure that differs from the ground state's by a strain of up to 1.7% and shifts of up to 0.14 Å. A start with parallel spins that is relaxed from there reaches no clearly lower form."]}}